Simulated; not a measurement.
{"formula": "Ce2NSCl2", "space_group": "Pmc2_1", "property": "magnetic ground state among collinear orders", "method": {"name": "r²SCAN+rVV10", "program": "dft", "known_error": "On compounds of Ce, Yb and the actinides in our tests, it told rightly whether a magnet has a net moment or is an antiferromagnet in 29 of 41, and gave moments to 30 of 43 that have no magnetic order. Its competing phases and elements may have used any of our builds. Put on one zero, their energies agreed within 0.13 meV per atom in nine of ten, but about one magnetic run in fifty ended in another state."}, "notes": ["The moments are spins alone, and a site's is that within a sphere whose radius is about 0.4 of its atom's shortest bond.", "A label such as Ce1 counts that element's sites, in the structure's order.", "The polarisation is averaged over about 0.1 eV.", "r²SCAN leaves the 4f electron of trivalent Ce at the Fermi level, which can make an insulator a metal. A partly filled 4f shell has several states in r²SCAN, and a calculation can end in one that is up to 0.1 eV per atom above the lowest.", "Without a U, r²SCAN+rVV10 can turn an insulating oxide or halide with moments into a metal.", "r²SCAN+rVV10 can give a metal moments that are too large, or that the real one lacks, and can choose the wrong order.", "The moment on Ce is the spin alone, without the orbital moment, which opposes the spin and is usually larger."], "caution": "Some of these results are doubtful; see the notes after them.", "structure": {"cell": {"a": 3.959, "b": 8.182, "c": 7.534}, "sites": [["Ce", "2a", 0, 0.0746, 0], ["Ce", "2b", 0.5, 0.3153, 0.4593], ["N", "2a", 0, 0.1846, 0.4154], ["S", "2b", 0.5, 0.0678, 0.7208], ["Cl", "2a", 0, 0.4157, 0.7603], ["Cl", "2b", 0.5, 0.3209, 0.0815]], "relaxed_in": "r²SCAN+rVV10", "starting_structure": "a calculated one from the Alexandria database"}, "values": {"magnetic_order": "ferromagnetic", "kind_of_order_is_decided_in_this_method": false, "net_moment_μB_per_formula_unit": 1.0, "magnetisation_T": 0.095, "site_moments_μB": {"Ce1": 0.53, "Ce2": 0.46, "N": -0.07}, "spin_polarisation_at_fermi_level_percent": 100, "whole_band_gap_of_the_insulating_spin_eV": 1.65, "list_of_orders": [{"order": "parallel spins", "energy_meV_per_magnetic_atom": 0}, {"order": "spins opposed in none of the Ce1–Ce2 pairs at 3.77 Å, none of the Ce1–Ce1 pairs at 3.96 Å, all of the Ce2–Ce2 pairs at 4.83 Å, none of the Ce1–Ce1 pairs at 5.60 Å, all of the Ce2–Ce2 pairs at 6.25 Å and none at 6.39 Å", "energy_meV_per_magnetic_atom": 0.7}, {"order": "spins opposed in none of the Ce1–Ce2 pairs at 3.77 Å, 1/4 of the Ce1–Ce1 pairs at 3.96 Å, half of the Ce2–Ce2 pairs at 4.83 Å, half of the Ce1–Ce1 pairs at 5.60 Å, half of the Ce2–Ce2 pairs at 6.25 Å and half at 6.39 Å", "energy_meV_per_magnetic_atom": 1.3}, {"order": "spins opposed in half of the Ce1–Ce2 pairs at 3.77 Å, half of the Ce1–Ce1 pairs at 3.96 Å, none of the Ce2–Ce2 pairs at 4.83 Å, all of the Ce1–Ce1 pairs at 5.60 Å, all of the Ce2–Ce2 pairs at 6.25 Å and all at 6.39 Å", "energy_meV_per_magnetic_atom": 12.8}]}, "ground_state": {"method": "r²SCAN+rVV10", "program": "dft", "energy_above_hull_meV_per_atom": 116}, "notes_on_the_results": {"notes": ["By their coarse meshes of k-points, the list's energies can be several meV off.", "The crystal's relaxation moved far from the starting structure.", "The crystal's strongest bonds, judged by their lengths, formed layers before its relaxation, and now form a three-dimensional network.", "The magnetic order is undecided, since the lowest states are too close to rank with confidence. One of them has opposed spins and no net moment, and the values are for another. The pairs that S or Cl bridges at over 140° are Ce–S–Ce at 5.60 Å (156°); and Ce–Cl–Ce at 6.25 Å (152°).", "This is the lowest state found from 26 collinear starts. The list's distances and energies, per Ce, are from rougher runs with fewer k-points, on the structure relaxed from parallel spins. With the full k-points, and relaxed only where that promised a gain, the best other state lies 0.7 meV per Ce higher. The list leaves out further states, from +9.5 up.", "It is a half-metal, with its gap in the minority spin."]}}